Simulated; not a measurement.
{"title": "A matched pair for the selective deposition of Mo: MoO₂Cl₂, with CF₃COOH as the inhibitor, on TiN(100) and on Al₂O₃", "precursor": "MoO₂Cl₂ [dichlorodioxomolybdenum]", "inhibitor": "CF₃COOH [trifluoroacetic acid]", "co-reactant": "H₂ [hydrogen]", "series": ["Selective deposition: MoO₂Cl₂ [dichlorodioxomolybdenum], after each inhibitor, on two surfaces. The first is bare TiN(100), and the second is amorphous Al₂O₃ with 7.2 OH per nm²"], "method": "Plane-wave PAW DFT, on periodic slabs. Learned potentials quenched any glass and proposed the poses and paths, and r²SCAN+rVV10 refined the lowest, so it gives the structures, bond lengths and charges. The other functionals' energies are single points on those structures, with hybrids only where the slab has a gap. A lower pose or path may exist, and only a few sorts of first reaction were searched. On a layer those were up to three sorts at what is left of the surface, and one attack on the inhibitor.", "known_errors": "Such calculations failed our test of whether they predict a measured selectivity. A kinetic rule, which we fixed beforehand, turned their energies into a call of growth on one surface, on the other, or with no selectivity. It was right for 22 of 50 published cases (44%), where always saying “no selectivity” is right for 25. Of the 25 selective cases it got 6 and had 3 backwards, and it called 9 of the other 25 selective. Where all the functionals agreed it was right for 19 of 38. On 24 further cases it got 11, as does that same guess. This tests the slabs, the energies and that rule together, and says nothing of any one energy's accuracy. The simpler comparisons of rates that are given here weren't tested themselves, and neither they nor the methods' agreement should be read as a forecast of whether or where a film grows. Each surface is one small, ideal patch, which is taken to stay as it is. A rate is that of the most reactive site that was found, however scarce, so a face with few such sites can seem as reactive as one with many. Steps, grain boundaries, dirt, later reactions, the precursor's decomposition in the gas and the growth of nuclei are left out, so a ratio of first steps' rates isn't a film's selectivity. This method's transition states missed our check against measurements: r²SCAN+rVV10 put 18 of 19, mostly of small molecules on silicon and metals, lower against the gas than experiments do, and was off by 0.38 eV on average (76% of their mean size, or 3.7 decades in a rate at 250 °C), and rev-vdW-DF2 by 0.30 eV (59%). A second check judged r²SCAN+rVV10's mean errors by pass marks that we fixed beforehand. Its measurements are mostly of small molecules, and its desorptions mostly of weakly bound ones, near 200 K. The 55 free-energy barriers to desorption from metals were 22% off, mostly too high, which passes, but is no better than guessing one value for all (rev-vdW-DF2 was 30% off, mostly too low, and misses). Without Au and Ag r²SCAN+rVV10's error is 32%, which would miss. The 31 on bare oxides and graphite were 18% off, which passes (rev-vdW-DF2 was 29% off, and misses). The 20 prefactors of desorption were 1.5 decades off, mostly too high, which only just passes, but is no better than guessing one value for all. The 16 free-energy barriers to a first reaction on metals were 26% off, mostly too low, which misses (rev-vdW-DF2 was 26% off, mostly too low, and misses). The 14 free-energy barriers to a layer's decomposition on metals were 51% off, mostly too high, which misses, and is no better than guessing one value for all (rev-vdW-DF2 was 50% off, and misses). The worst was four times too high, in a perfect layer that left its fragments no free site, and 3 more layers gave no value. The 10 chances that a precursor reacts at a collision were 4.2 decades off, too high in 8, which misses, and is no better than guessing one value for all (rev-vdW-DF2 was 4.0 decades off, too high in 8, and misses). About half of those references are our estimates from the dose that saturates a face, whereas the calculation is for its best site. The 12 chances that H₂ or CH₄ reacts at a collision with a metal were 1.6 decades off, too high in 12, which passes (rev-vdW-DF2 was 1.0 decades off, too high in 10, and passes). The 43 full layers' densities were 27% off, which misses. On metals the outcome was right for 42 of 43 molecules that react on heating, and 18 of 27 that leave whole, which misses. Another 5 of its slowest cases hadn't ended. No rate was checked for a precursor of Mo, Ru or Hf, on a native oxide, or for any precursor on a layer. The Al₂O₃ slab isn't in its lowest form. The values here count from the slab as it was prepared, unless they say otherwise.", "definitions": "Energies are electronic ones, in eV, with no zero-point term. A binding energy, a top and a reaction energy count from the surface and the molecule apart, and are negative where they lie lower. A reaction's top is its highest saddle, or what stands in for one, and its products may lie higher still. Its barrier is that top above the whole molecule's bound state, as it's given. No barrier was searched between that state and the gas or a path's start, so the desorption barrier is taken as the binding's size. A reaction's values are those of the site where its path was followed, and its product may lie lower at another. A table of the fastest reaction's rates takes each method's own fastest at each temperature. But on a layer each reaction's way in from the gas was followed too, and gives the top where it's the harder step. A layer's loss counts from the intact layer, with any co-reactant apart. It's that of one of the better-held molecules, so a weaker one may go sooner, and the last ones later. A method that has no value for it is given r²SCAN+rVV10's in the fates. Those and the uptakes are a freshly dosed layer's, before any co-reactant. A star marks what is bound to the surface, and ·H a molecule or ligand that has taken up a hydrogen.", "rates": {"about": "Rates are by transition-state theory, from each named method's energies on r²SCAN+rVV10's structures, with a value for each temperature. The spread is the range of the methods' logarithms. rev-vdW-DF2 and optB88-vdW are close kin, so their agreement shows little. Gases are ideal, with their translation, rigid rotation, symmetry number and spin. Calculated vibrations are r²SCAN+rVV10's harmonic ones, of the whole molecule and of the surface's light atoms that it engages. A small imaginary one counts as real, and any under 50 cm⁻¹ is raised to that. Vibrations from the clean face are r²SCAN+rVV10's harmonic ones for the same sort of state without the inhibitor, so they leave out any entropy that crowding takes. Estimated vibrations come from a rule of ours, which turns a gas's rigid motions into soft vibrations and is fitted to calculated ones, so their prefactors are only typical ones. On 919 calculated states, most of them outside that fit, it misses the free energy's thermal part by 12% on average (about 13-fold in a rate at 280 °C), and by far more with bulky ligands, so it's shifted to match a like calculated state where there is one. Every site is taken to cover 0.2 nm², to match the calculated one, to ignore its neighbours and to trap each molecule that strikes it while it's empty. Desorption follows from that by detailed balance. “At once” marks a constant over kT/h, about 10¹³ s⁻¹, where this theory fails and no spread is given. A reaction's rate is how fast an unreacted site is converted for good, if that were its only reaction. A product can fall back until its by-product leaves, or until a further step uses it up, which is assumed to take a second. Only the time that a site spends unreacted is counted, so a rate can exceed that step's. A reaction with no barrier, whose product lies below the bound molecule, is taken straight from the gas, with no wait as that molecule, so its rate is an upper limit. A layer's group that leaves as a molecule counts as lost only once it's in the gas. An H atom that splits off an arriving molecule on a metal is assumed not to return. The rate includes the wait for a molecule, so it can't exceed the collisions, and methods that all reach that limit may still differ on the barrier. Tunnelling, other conformers and a weakly bound molecule's free gliding are left out, so the spread isn't the whole error. These are single steps on an ideal face, and not rates of growth.", "celsius": [250, 400, 550], "pressures_Pa": {"precursor": 10, "inhibitor": 100, "co-reactant": 100}}, "surfaces": {"TiN(100)": {"is": "bare TiN(100)", "work_function_eV": {"r²SCAN+rVV10": 2.79}}, "Al₂O₃": {"is": "amorphous Al₂O₃ with 7.2 OH per nm²", "note": "This is one patch of 1.1 nm² of one glass, whose sites differ from each other and from other patches'.", "slab's_band_edges_from_the_vacuum_eV": {"r²SCAN+rVV10": {"highest_filled": -6.72, "lowest_empty": -2.14}, "HSE06-D3(BJ)": {"highest_filled": -7.6, "lowest_empty": -1.92}}}}, "precursor_on_the_clean_surfaces": {"TiN(100)": {"cell": "1.16 nm², 104 atoms before the gas, 3×3 k-points and 540 eV", "whole_molecule": {"held_by": "2 bonds between its O and the face's Ti, 1 bond between its Mo and the face's N and 2 bonds between its Cl and the face's Ti", "shortest_distances_Å": {"its O to the face's Ti": 1.91, "its Mo to the face's N": 2.03, "its Cl to the face's Ti": 2.45}, "its_most_stretched_bond": "Mo–Cl, by 13%", "bader_charge_of_the_bound_molecule_e": -1.6, "binding_energy_eV": {"r²SCAN+rVV10": -4.87, "rev-vdW-DF2": -4.16, "optB88-vdW": -4.36, "spread": "0.71 eV (15%)"}, "vibrations": "calculated", "desorption": {"log10_prefactor_per_second_at_400_C": 18.5, "log10_rate_constant_per_second": {"r²SCAN+rVV10": [-27.1, -16.9, -10.5], "rev-vdW-DF2": [-20.3, -11.6, -6.1], "optB88-vdW": [-22.2, -13.1, -7.4], "spread": [6.8, 5.3]}}}, "fastest_reaction_by_r²SCAN+rVV10_at_400_C": {"equation": "MoO₂Cl₂ → MoO₂Cl* + Cl*", "doubts": ["Some of these results are doubtful; see the notes after them."], "sort": "scission of its Mo–Cl bond", "lengths_at_its_top_Å": {"Mo–Cl, parting": 4.0}, "bader_charge_of_the_gas's_atoms_at_its_end_e": -1.69, "reaction_energy_eV": {"r²SCAN+rVV10": -4.26, "rev-vdW-DF2": -3.53, "optB88-vdW": -3.77, "spread": "0.73 eV (17%)"}, "vibrations": "calculated", "log10_prefactor_per_second_at_400_C": 12.6, "notes_on_the_results": {"doubts": ["By r²SCAN+rVV10 at 400 °C its product mostly falls back, so its rate rests on the assumed further step, and would be higher if that is quicker."]}}}, "Al₂O₃": "It isn't given here."}, "inhibitor_on_the_clean_surfaces": {"TiN(100)": {"cell": "1.16 nm², 104 atoms before the gas, 3×3 k-points and 570 eV", "whole_molecule": {"held_by": "1 bond between its O and the face's Ti and 1 bond between its C and the face's Ti", "shortest_distances_Å": {"its O to the face's Ti": 1.88, "its C to the face's Ti": 2.25}, "its_most_stretched_bond": "C–O, by 18%", "bader_charge_of_the_bound_molecule_e": -1.21, "binding_energy_eV": {"r²SCAN+rVV10": -1.7, "rev-vdW-DF2": -1.25, "optB88-vdW": -1.49, "spread": "0.45 eV (26%)"}, "vibrations": "calculated", "desorption": {"log10_prefactor_per_second_at_400_C": 18.0, "log10_rate_constant_per_second": {"r²SCAN+rVV10": [2.4, 5.9, 8.1], "rev-vdW-DF2": [6.6, 9.2, 10.8], "optB88-vdW": [4.3, 7.4, 9.3], "spread": [4.2, 3.3, 2.7]}}}, "fastest_reaction_by_r²SCAN+rVV10_at_400_C": {"equation": "CF₃COOH → O₂CCF₃* + H*, with the H going to the face's N", "doubts": ["Some of these results are doubtful; see the notes after them."], "sort": "scission of its O–H bond at the face's N", "bader_charge_of_the_gas's_atoms_at_its_end_e": -0.46, "reaction_energy_eV": {"r²SCAN+rVV10": -2.09, "rev-vdW-DF2": -1.78, "optB88-vdW": -1.92, "spread": "0.31 eV (15%)"}, "vibrations": "calculated", "notes_on_the_results": {"doubts": ["No barrier was found on the path to its product. By r²SCAN+rVV10 at 400 °C its H could return within a second, so its rate holds only if that H is carried off."]}}}, "Al₂O₃": {"cell": "1.11 nm², 111 atoms before the gas, 1×1 k-points and 570 eV", "whole_molecule": {"held_by": "1 hydrogen bond between its H and the face's O and 1 hydrogen bond between its O and the face's H", "shortest_distances_Å": {"its H to the face's O": 1.3, "its O to the face's H": 1.7}, "its_most_stretched_bond": "O–H, by 16%", "bader_charge_of_the_bound_molecule_e": -0.1, "binding_energy_eV": {"r²SCAN+rVV10": -1.4, "rev-vdW-DF2": -1.24, "optB88-vdW": -1.39, "HSE06-D3(BJ)": -1.27, "ωB97M-V": -1.28, "spread": "0.16 eV (11%)"}, "vibrations": "calculated", "desorption": {"log10_prefactor_per_second_at_400_C": 18.1, "log10_rate_constant_per_second": {"r²SCAN+rVV10": [5.0, 7.9, 9.8], "rev-vdW-DF2": [6.6, 9.2, 10.8], "optB88-vdW": [5.2, 8.1, 9.9], "HSE06-D3(BJ)": [6.3, 9.0, 10.6], "ωB97M-V": [6.2, 8.9, 10.5], "spread": [1.6, 1.3, 1.0]}}}, "fastest_reaction_by_r²SCAN+rVV10_at_400_C": {"equation": "OH* + CF₃COOH → O₂CCF₃* + H₂O (one of its paths)", "doubts": ["Some of these results are doubtful; see the notes after them."], "sort": "condensation of its O–H with the face's O–H group", "lengths_at_its_top_Å": {"O–H, parting": 1.94, "H–O, forming": 0.97, "Al–O, forming": 2.41}, "reaction_energy_with_the_by_product_in_the_gas_eV": {"r²SCAN+rVV10": -0.27, "rev-vdW-DF2": -0.12, "optB88-vdW": -0.19, "HSE06-D3(BJ)": -0.24, "ωB97M-V": -0.28, "spread": "0.16 eV (59%)"}, "the_same_with_the_product_settled_to_a_lower_form_which_the_rates_do_not_use_eV": {"r²SCAN+rVV10": -1.02, "rev-vdW-DF2": -0.83, "optB88-vdW": -0.95, "HSE06-D3(BJ)": -0.95, "ωB97M-V": -1.08, "spread": "0.25 eV (25%)"}, "desorption_barrier_of_the_by_product_eV": {"r²SCAN+rVV10": 1.15, "rev-vdW-DF2": 1.04, "optB88-vdW": 1.09, "HSE06-D3(BJ)": 1.03, "ωB97M-V": 1.12, "spread": "0.12 eV (10%)"}, "vibrations": "calculated", "log10_prefactor_per_second_at_400_C": 12.2, "notes_on_the_results": {"doubts": ["One of its bonds parts where no saddle was located, so its saddle is that of another stage."]}}, "other_reactions": [{"equation": "CF₃COOH → C₂O₂F₃* + H*", "doubts": ["Some of these results are doubtful; see the notes after them."], "r²SCAN+rVV10": {"reaction_energy_eV": -1.81}, "notes_on_the_results": {"doubts": ["No barrier was found.", "At 400 °C its product mostly falls back.", "Its reaction energy is that of a lower form of the product, to which no way was calculated."]}}, {"equation": "CF₃COOH → O₂CCF₃* + H*", "doubts": ["Some of these results are doubtful; see the notes after them."], "r²SCAN+rVV10": {"reaction_energy_eV": -1.34}, "notes_on_the_results": {"doubts": ["At 400 °C its product mostly falls back.", "Its product is only a shoulder just past the saddle, and no settled form of it was found."]}}, {"equation": "OH* + CF₃COOH → O₂CCF₃* + H₂O (one of its paths)", "r²SCAN+rVV10": {"reaction_energy_with_the_by_product_in_the_gas_eV": 0.01}, "notes_on_the_results": {"doubts": ["No barrier was found."]}}]}}, "inhibitor_layers": {"TiN(100)": {"form": "a layer of C₂O₂F₃ from CF₃COOH, held by O–Ti bonds (CF₃COOH → C₂O₂F₃* + ½ H₂)", "molecules_in_the_cell": 10, "molecules_per_nm2": 5.6, "bonds_to_the_face": {"O–Ti": {"for_each_molecule": 2.0, "mean_Å": 2.05}}, "share_of_the_face_hidden_from_above": 0.94, "widest_opening_from_above_Å": 0.9, "widest_opening_with_one_missing_Å": 3.1, "energy_of_adding_the_first_eV": {"r²SCAN+rVV10": -2.78, "rev-vdW-DF2": -2.46, "optB88-vdW": -2.65, "spread": "0.32 eV (12%)"}, "loss_by_heat": {"equation": "C₂F₃O₂* → C₂F₃O* + O*", "doubts": ["An acid's layer on a metal may also decompose by C–F scission, which wasn't searched, and so may go far sooner than this.", "Some of these results are doubtful; see the notes after them."], "reaction_energy_eV": {"r²SCAN+rVV10": 2.43, "rev-vdW-DF2": 2.5, "optB88-vdW": 2.34, "spread": "0.16 eV (7%)"}, "vibrations": "calculated and estimated", "log10_rate_of_crossing_its_top_per_molecule_per_second": {"r²SCAN+rVV10": [-11.7, -6.2, -2.6], "rev-vdW-DF2": [-12.3, -6.6, -3.0], "optB88-vdW": [-11.0, -5.6, -2.1], "spread": [1.3, 1.0, 0.9]}, "notes_on_the_results": {"doubts": ["By r²SCAN+rVV10 at 400 °C its product mostly falls back, so its rate of crossing is an upper limit on its decomposing by this path.", "In C₂F₃O₂* → C₂F₃O* + O* nothing was followed to the gas. Its products lie where the path ended, which may be far above their lowest places. So the molecule may decompose nearly as fast as it crosses that top.", "The layer is crowded, in that its weakest molecule gains 0.4 eV less than a lone one in r²SCAN+rVV10. Any one molecule's loss can relieve that, so a fast loss may only thin the layer."]}}, "loss_by_H₂": {"equation": "C₂F₃O₂* + H₂ → CF₃COOH + H*", "doubts": ["Some of these results are doubtful; see the notes after them."], "note": "In r²SCAN+rVV10 its top is crossed far faster than this, and the rate is set by the escape of what leaves.", "reaction_energy_with_the_by_product_adsorbed_eV": {"r²SCAN+rVV10": 1.51, "rev-vdW-DF2": 1.58, "optB88-vdW": 1.58, "spread": "0.07 eV (5%)"}, "reaction_energy_with_the_by_product_in_the_gas_eV": {"r²SCAN+rVV10": 3.02, "rev-vdW-DF2": 2.64, "optB88-vdW": 2.93, "spread": "0.38 eV (13%)"}, "vibrations": "calculated", "log10_rate_per_molecule_per_second": {"r²SCAN+rVV10": [-19.6, -13.1, -9.0], "rev-vdW-DF2": [-15.9, -10.3, -7.0], "optB88-vdW": [-18.7, -12.4, -8.5], "spread": [3.7, 2.8, 2.0]}, "notes_on_the_results": {"doubts": ["A stretch of its way has no located saddle, and a higher one may lie there.", "The layer is crowded, in that its weakest molecule gains 0.4 eV less than a lone one in r²SCAN+rVV10. Any one molecule's loss can relieve that, so a fast loss may only thin the layer."]}}}, "Al₂O₃": {"form": "a layer of C₂O₂F₃ from CF₃COOH, held by O–Al bonds, in place of some of the face's OH (CF₃COOH + OH* → C₂O₂F₃* + H₂O)", "molecules_in_the_cell": 4, "molecules_per_nm2": 3.6, "height_Å": 2.9, "bonds_to_the_face": {"O–Al": {"for_each_molecule": 1.5, "mean_Å": 1.9}}, "hydrogen_bonds": {"the face's O–H to its O": {"for_each_molecule": 0.8, "mean_Å": 1.87}}, "share_of_the_face_hidden_from_above": 0.73, "widest_opening_from_above_Å": 2.9, "widest_opening_with_one_missing_Å": 5.3, "face's_protons_left_in_the_cell": {"O–H": 4}, "energy_of_adding_the_first_eV": {"r²SCAN+rVV10": -1.01, "rev-vdW-DF2": -0.84, "optB88-vdW": -0.95, "HSE06-D3(BJ)": -0.95, "ωB97M-V": -1.08, "spread": "0.24 eV (24%)"}, "loss_by_heat": {"equation": "C₂F₃O₂* + H* → CF₃COOH", "doubts": ["Some of these results are doubtful; see the notes after them."], "reaction_energy_with_the_by_product_in_the_gas_eV": {"rev-vdW-DF2": 1.46, "optB88-vdW": 1.61, "HSE06-D3(BJ)": 1.6, "ωB97M-V": 1.65}, "vibrations": "calculated", "log10_rate_per_molecule_per_second": {"rev-vdW-DF2": [4.9, 7.6, 8.8], "optB88-vdW": [3.5, 6.7, 8.6], "HSE06-D3(BJ)": [3.6, 6.6, 8.1], "ωB97M-V": [3.1, 6.4]}, "notes_on_the_results": {"doubts": ["The layer is crowded, in that its weakest molecule gains 0.7 eV less than a lone one in r²SCAN+rVV10. Any one molecule's loss can relieve that, so a fast loss may only thin the layer."]}}, "loss_by_H₂": {"equation": "C₂F₃O₂* + H₂ → CF₃COOH + H*", "doubts": ["Some of these results are doubtful; see the notes after them."], "reaction_energy_with_the_by_product_in_the_gas_eV": {"rev-vdW-DF2": 1.99, "optB88-vdW": 2.18, "HSE06-D3(BJ)": 1.92, "ωB97M-V": 2.05}, "vibrations": "calculated", "log10_rate_per_molecule_per_second": {"rev-vdW-DF2": [-14.7, -10.6, -8.0], "optB88-vdW": [-14.7, -10.6, -8.0], "HSE06-D3(BJ)": [-14.6, -10.5, -7.9], "ωB97M-V": [-15.0, -10.9, -8.2]}, "notes_on_the_results": {"doubts": ["The layer is crowded, in that its weakest molecule gains 0.7 eV less than a lone one in r²SCAN+rVV10. Any one molecule's loss can relieve that, so a fast loss may only thin the layer."]}}}}, "precursor_on_a_full_layer": {"TiN(100)": {"cell": "1.78 nm², with 230 atoms in the slab and its layer, 2×2 k-points and a cutoff of 570 eV", "whole_molecule": {"held_by": "no bond or hydrogen bond, going by distances", "shortest_distances_Å": {"its Mo to an inhibitor's F": 3.64}, "height_of_its_Mo_above_the_undisturbed_layer's_highest_heavy_atom_Å": 3.1, "bader_charge_of_the_bound_molecule_e": 0.01, "binding_energy_eV": {"r²SCAN+rVV10": -0.3, "rev-vdW-DF2": -0.21, "optB88-vdW": -0.35, "spread": "0.14 eV (47%)"}, "vibrations": "estimated", "desorption": {"log10_rate_constant_per_second": {"r²SCAN+rVV10": ["at once", "at once", "at once"], "rev-vdW-DF2": ["at once", "at once", "at once"], "optB88-vdW": ["at once", "at once", "at once"]}}}, "other_reactions": [{"equation": "MoO₂Cl₂ → MoO₂Cl* + Cl*", "doubts": ["Its way in between the inhibitors wasn't followed all the way from the gas, and may have a higher point.", "Some of these results are doubtful; see the notes after them."], "r²SCAN+rVV10": {"reaction_energy_eV": 2.52}, "notes_on_the_results": {"doubts": ["At 400 °C its product mostly falls back.", "The single point of the reaction's top lies 0.07 eV below the run that made its structure, so the two are probably in different electronic states."]}}]}, "Al₂O₃": {"note": "These take the layer as given, though r²SCAN+rVV10 doesn't show it to stay at 250 or 400 or 550 °C.", "cell": "1.11 nm², with 131 atoms in the slab and its layer, 1×1 k-points and a cutoff of 570 eV", "doubts": ["Some of these results are doubtful; see the notes after them."], "whole_molecule": {"held_by": "bonding of its O to the face's Al", "shortest_distances_Å": {"its O to the face's Al": 2.06}, "height_of_its_Mo_above_the_undisturbed_layer's_highest_heavy_atom_Å": -1.4, "bader_charge_of_the_bound_molecule_e": 0.02, "binding_energy_eV": {"r²SCAN+rVV10": -0.79, "rev-vdW-DF2": -0.49, "optB88-vdW": -0.81, "HSE06-D3(BJ)": -0.71, "ωB97M-V": -0.77, "spread": "0.32 eV (41%)"}, "vibrations": "estimated", "desorption": {"log10_prefactor_per_second_at_400_C": 17.7, "log10_rate_constant_per_second": {"r²SCAN+rVV10": [10.3, 12.0, 13.0], "rev-vdW-DF2": ["at once", "at once", "at once"], "optB88-vdW": [10.1, 11.8, 12.9], "HSE06-D3(BJ)": [11.1, 12.6, "at once"], "ωB97M-V": [10.4, 12.1, 13.1]}}}, "fastest_reaction_by_r²SCAN+rVV10_at_400_C": {"equation": "O–H* + MoO₂Cl₂ → O–MoO₂Cl* + HCl", "doubts": ["Some of these results are doubtful; see the notes after them."], "sort": "exchange of its Cl with the face's O–H", "lengths_at_its_top_Å": {"O–H, parting": 1.49, "H–Cl, forming": 1.38, "Mo–O, forming": 2.01}, "reaction_energy_with_the_by_product_in_the_gas_eV": {"r²SCAN+rVV10": 0.13, "rev-vdW-DF2": 0.39, "optB88-vdW": 0.14, "HSE06-D3(BJ)": 0.09, "ωB97M-V": 0.09, "spread": "0.30 eV (231%)"}, "desorption_barrier_of_the_by_product_eV": {"r²SCAN+rVV10": 0.32, "rev-vdW-DF2": 0.24, "optB88-vdW": 0.29, "HSE06-D3(BJ)": 0.01, "ωB97M-V": 0.12, "spread": "0.31 eV (97%)"}, "vibrations": "calculated and estimated", "log10_prefactor_per_second_at_400_C": 13.2, "notes_on_the_results": {"doubts": ["Its saddle wasn't followed down to the reactants and the products.", "Other bonds changed too, or an inhibitor was pushed up, and the energies include that."]}}, "other_reactions": [{"equation": "[C₂F₃O₂]* + MoO₂Cl₂ → Cl* + [C₂F₃O₂]MoO₂Cl*, where the inhibitor's group is in square brackets", "doubts": ["Some of these results are doubtful; see the notes after them."], "r²SCAN+rVV10": {"reaction_energy_eV": 0.28}, "notes_on_the_results": {"doubts": ["At 400 °C its product mostly falls back.", "Its product's acid group has another O that could also bond to the Mo. That chelate wasn't searched for, and may be lower.", "Other bonds changed too, or an inhibitor was pushed up, and the energies include that."]}}], "notes_on_the_results": {"doubts": ["D3's coefficients for Mo switch near these structures, by a step of about 0.12 eV for each such atom, so HSE06-D3(BJ)'s values are less sure."]}}}, "precursor_on_a_layer_with_one_molecule_missing": {"TiN(100)": {"cell": "1.78 nm², with 223 atoms in the slab and its layer, 2×2 k-points and a cutoff of 570 eV", "not_searched": ["The products of scission of its Mo–Cl bond didn't keep their bonds as DFT relaxed them."], "whole_molecule": {"held_by": "bonding of its O to the face's Ti, bonding of its Cl to the face's Ti and bonding of its Mo to an inhibitor's F", "shortest_distances_Å": {"its Mo to an inhibitor's F": 2.42, "its Cl to the face's Ti": 2.56, "its O to the face's Ti": 1.85}, "height_of_its_Mo_above_the_undisturbed_layer's_highest_heavy_atom_Å": -1.3, "bader_charge_of_the_bound_molecule_e": -0.52, "binding_energy_eV": {"r²SCAN+rVV10": -2.1, "rev-vdW-DF2": -1.3, "optB88-vdW": -1.72, "spread": "0.80 eV (38%)"}, "vibrations": "estimated", "desorption": {"log10_prefactor_per_second_at_400_C": 19.1, "log10_rate_constant_per_second": {"r²SCAN+rVV10": [-0.4, 3.9, 6.7], "rev-vdW-DF2": [7.3, 9.9, 11.6], "optB88-vdW": [3.2, 6.8, 9.0], "spread": [7.7, 6.0, 4.9]}}}, "fastest_reaction_by_r²SCAN+rVV10_at_400_C": {"equation": "[C₂F₃O₂]* + MoO₂Cl₂ → Cl* + [C₂F₃O₂]MoO₂Cl*, where the inhibitor's group is in square brackets", "doubts": ["Some of these results are doubtful; see the notes after them."], "sort": "an attack at the O that anchors the inhibitor, with a ligand going to the face's Ti", "lengths_at_its_top_Å": {"Mo–Cl, parting": 2.4, "Mo–O, forming": 2.78, "Cl–Ti, forming": 3.59}, "vibrations": "estimated", "log10_prefactor_per_second_at_400_C": 13.2, "notes_on_the_results": {"doubts": ["By r²SCAN+rVV10 at 400 °C its product mostly falls back, so its rate rests on the assumed further step, and would be higher if that is quicker.", "Its saddle wasn't followed down to the reactants and the products."]}}}, "Al₂O₃": {"note": "These take the layer as given, though r²SCAN+rVV10 doesn't show it to stay at 250 or 400 or 550 °C.", "cell": "1.11 nm², with 126 atoms in the slab and its layer, 1×1 k-points and a cutoff of 570 eV", "whole_molecule": {"held_by": "bonding of its O to the face's Al, bonding of its Mo to the face's O and hydrogen bonding of its O to the face's H", "shortest_distances_Å": {"its O to the face's H": 2.2, "its Mo to the face's O": 2.25, "its O to the face's Al": 1.92}, "height_of_its_Mo_above_the_undisturbed_layer's_highest_heavy_atom_Å": -2.1, "bader_charge_of_the_bound_molecule_e": -0.11, "binding_energy_eV": {"r²SCAN+rVV10": -1.2, "rev-vdW-DF2": -0.92, "optB88-vdW": -1.16, "HSE06-D3(BJ)": -1.19, "ωB97M-V": -1.13, "spread": "0.28 eV (23%)"}, "vibrations": "estimated", "desorption": {"log10_prefactor_per_second_at_400_C": 18.5, "log10_rate_constant_per_second": {"r²SCAN+rVV10": [7.0, 9.6, 11.2], "rev-vdW-DF2": [9.8, 11.7, 13.0], "optB88-vdW": [7.4, 9.9, 11.5], "HSE06-D3(BJ)": [7.1, 9.7, 11.3], "ωB97M-V": [7.7, 10.2, 11.7], "spread": [2.8, 2.1, 1.8]}}}, "fastest_reaction_by_r²SCAN+rVV10_at_400_C": {"equation": "O–H* + MoO₂Cl₂ → O–MoO₂Cl* + HCl", "sort": "exchange of its Cl with the face's O–H", "lengths_at_its_top_Å": {"O–H, parting": 1.19, "H–Cl, forming": 1.56, "Mo–O, forming": 2.07}, "reaction_energy_with_the_by_product_in_the_gas_eV": {"r²SCAN+rVV10": -0.22, "rev-vdW-DF2": -0.03, "optB88-vdW": -0.21, "HSE06-D3(BJ)": -0.38, "ωB97M-V": -0.41, "spread": "0.38 eV (173%)"}, "desorption_barrier_of_the_by_product_eV": {"r²SCAN+rVV10": 0.43, "rev-vdW-DF2": 0.34, "optB88-vdW": 0.44, "HSE06-D3(BJ)": 0.38, "ωB97M-V": 0.44, "spread": "0.10 eV (23%)"}, "vibrations": "calculated and estimated", "log10_prefactor_per_second_at_400_C": 13.2}, "other_reactions": [{"equation": "[C₂F₃O₂]* + MoO₂Cl₂ → Cl* + [C₂F₃O₂]MoO₂Cl*, where the inhibitor's group is in square brackets", "doubts": ["Some of these results are doubtful; see the notes after them."], "notes_on_the_results": {"doubts": ["At 400 °C its product mostly falls back.", "Other bonds changed too, or an inhibitor was pushed up, and the energies include that."]}}]}}, "comparison": {"about": "These are calculated steps on ideal slabs, and no forecast of whether or where a film grows, even where the methods agree. A rule that we built on such steps called 22 of 50 published cases of selective deposition rightly (44%), where always saying “no selectivity” gets 25. What follows comes from the same states as the rates above. The precursor's uptake is how often an empty site gains it for at least a second. Where the bound molecule stays that long, every collision is assumed to count, less any that a calculated saddle before that state turns back. Otherwise it's the collisions times the chance of its likeliest reaction that leaves its central atom there. It has a range where a product can fall back or carry that atom off, or where the whole molecule, if it ignored its neighbours, would fill most sites but leaves within a second, as the further step that uses that state up takes a second or no time. Where r²SCAN+rVV10 has a by-product leave within that second, its calculated exit is the further step, and gives no range. By our own criterion the inhibitor stays where a lone molecule takes the layer's form within 100 s at 100 Pa, and then can't return to the gas within a second. A form that loses an H to a metal, or an acidic one to a bare metallic nitride's N or a metal's adsorbed O (whose hop to the metal is assumed), stays instead unless it's over 0.2 eV uphill in free energy, with that H adsorbed or gone as H₂ at 0.1 Pa, and always where we lack the H's energy. The layer is then taken to be complete, unless heat removes one of its molecules, or takes one over the top of a scission on a metal (other than a β hydrogen's), within a second, which may only thin it, and the precursor then has no rate. Nor has it where a form that wouldn't last crosses such a top, or loses one of two fragments other than H, sooner than it returns to the gas. Otherwise, where no form stays the surface is taken to be clean, though a few molecules may still break there, and where only another form does, whose layer wasn't calculated, the precursor has no rate. A layer is full by our own cut-off on what a further molecule gains, and a missing molecule's site is as it was before the inhibitor came. Further bonds, cross-links and reactions of a molecule's leftover ligands are left out, and only a few sorts of loss were searched. A form that has given off a by-product is assumed not to return, though on a hydroxylated oxide it might, by taking a neighbouring OH's proton.", "the_inhibitor's_fate": {"TiN(100)": {"note": "These leave out a possible way of decomposing, which wasn't searched.", "r²SCAN+rVV10": ["stays", "stays", "stays"], "rev-vdW-DF2": ["stays", "stays", "stays"], "optB88-vdW": ["stays", "stays", "stays"]}, "Al₂O₃": {"rev-vdW-DF2": ["thins or decomposes", "thins or decomposes", "thins or decomposes"], "optB88-vdW": ["thins or decomposes", "thins or decomposes", "thins or decomposes"], "HSE06-D3(BJ)": ["thins or decomposes", "thins or decomposes", "thins or decomposes"], "ωB97M-V": ["thins or decomposes", "thins or decomposes", "thins or decomposes"]}}, "at_400_C": {}}, "run_times": {"about": "Measured hours of all the calculations that this pair draws on, most of which other records share. A card is a GPU.", "programs": ["dft", "dft", "PET-MAD-S 1.6.0", "dft-python", "simple-dftd3 1.7"], "r²SCAN+rVV10": {"core_hours": 1752.34}, "rev-vdW-DF2": {"core_hours": 161.52}, "optB88-vdW": {"core_hours": 237.86}, "HSE06-D3(BJ)": {"core_hours": 61.82, "card_hours": 0.03}, "ωB97M-V": {"core_hours": 135.17, "card_hours": 0.05}, "searches, and other runs": {"core_hours": 959.16, "card_hours": 0.29}}}